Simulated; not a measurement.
{"formula": "Zr3Se4", "space_group": "P6_3/m", "property": "band gap", "method": {"name": "HSE06, without phonons or spin–orbit coupling", "program": "dft", "known_error": "In our tests HSE06 closed several narrow gaps, of up to 0.3 eV, and an optical one of 0.75 eV. A zero can also be false where the real crystal has a lower symmetry."}, "notes": ["The calculation keeps the crystal's symmetry, so it could miss a gap that needs orbitals or charges to order, or atoms to pair."], "caution": "The crystal's structure or ground state is in some doubt; see the notes after the results.", "structure": {"cell": {"a": 10.417, "c": 3.741}, "sites": [["Zr", "6h", 0.4874, 0.1305, 0.25], ["Se", "2c", "1/3", "2/3", 0.25], ["Se", "6h", 0.351, 0.2995, 0.25]], "relaxed_in": "r²SCAN+rVV10", "starting_structure": "a guess, made by putting other elements into another crystal's structure, and relaxing or resizing it with learned potentials"}, "values": {"band_gap_eV": 0.0}, "ground_state": {"method": "r²SCAN+rVV10", "program": "dft", "energy_above_hull_meV_per_atom": 41, "band_gap_eV": 0.0, "magnetic_order": "none"}, "notes_on_the_results": {"notes": ["The valence and conduction bands overlap, by at least 0.56 eV.", "The remaining notes are on the crystal's structure and ground state.", "Learned potentials relaxed some other structures of this formula and put them higher, and DFT didn't calculate them, so one may still be lower."]}, "run_times": {"this_property": ["HSE06 single point with band energies (14 atoms, 63 k-points, bands at 4 k-points): 3.4 min on 16 vCPUs (AMD EPYC)."]}}